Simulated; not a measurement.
{"formula": "C18H15CrNO3", "space_group": "P-1", "property": "refractive index and optical absorption", "method": {"name": "r²SCAN+rVV10 by independent particles, moved to HSE06's gap, without excitons, local fields, phonons or spin–orbit coupling", "program": "dft", "known_error": "In our tests on three crystals of molecules or rare-gas atoms the refractive index was 6 to 9% too high, partly because their relaxed cells are denser than the measured ones."}, "notes": ["The onsets rest on HSE06's gap, which is too narrow in such crystals, and leave out excitons, which lower a real edge and so take back much of that error, or reverse it. In our two tests, that gap lay 0.3 and 0.4 eV above the measured edge of absorption.", "Coordinates of k are in the reciprocal axes of the conventional cell.", "The remaining notes are on the crystal's structure and ground state.", "In a crystal of molecules, the gap in r²SCAN+rVV10 was typically 35 to 45% narrower than by G₀W₀ in our tests."], "values": {"refractive_index_at_long_wavelengths": 1.84, "electronic_permittivity": 3.39, "refractive_index_at_589_nm": 1.9, "refractive_index_at_589_nm_by_polarisation": {"at 40° from a": 1.81, "at 36° from c": 1.87, "at 53° from b": 2.01}, "birefringence_at_long_wavelengths": 0.155, "birefringence_at_589_nm": 0.193, "abbe_number": 19, "onset_of_direct_absorption_at_1_per_μm_eV": 4.0, "onset_above_band_gap_eV": 0.02, "onset_of_direct_absorption_at_10_per_μm_eV": 4.13, "direct_absorption_at_589_nm_per_μm": 0, "efficiency_of_an_ideal_solar_cell_0.5_μm_thick_by_direct_absorption_percent": 0.0}, "structure": {"cell": {"a": 7.853, "b": 10.054, "c": 10.762, "alpha": 92.39, "beta": 110.73, "gamma": 107.06}, "sites": [["N", "2i", 0.0404, 0.3791, 0.2054], ["H", "2i", 0.0699, 0.9368, 0.4097], ["H", "2i", 0.0721, 0.1541, 1.0163], ["H", "2i", 0.1019, 0.6754, 0.0205], ["H", "2i", 0.0969, 0.0255, 0.8231], ["H", "2i", 0.117, 0.8557, 0.6132], ["H", "2i", 0.1569, 0.3247, 0.576], ["H", "2i", 0.1826, 0.8096, 0.8476], ["H", "2i", 0.2481, 0.7647, 0.449], ["H", "2i", 0.2201, 0.5085, 0.0619], ["H", "2i", 0.2597, 0.559, 0.7944], ["H", "2i", 0.2844, 0.3914, 0.8501], ["H", "2i", 0.35, 0.5381, 0.519], ["H", "2i", 0.4333, 0.6547, 0.3543], ["H", "2i", 0.4261, 0.6616, 0.1187], ["H", "2i", 0.4201, 0.3746, 0.2122], ["Cr", "2i", 0.292, 0.9383, 0.2351], ["C", "2i", 0.0058, 0.1729, 0.9147], ["C", "2i", 0.0201, 0.1004, 0.8066], ["C", "2i", 0.0285, 0.7603, 0.6321], ["C", "2i", 0.0636, 0.7353, 0.7633], ["C", "2i", 0.0733, 0.8768, 0.3253], ["C", "2i", 0.0955, 0.7295, 0.1069], ["C", "2i", 0.1221, 0.3393, 0.4718], ["C", "2i", 0.1744, 0.7801, 0.3476], ["C", "2i", 0.1859, 0.4744, 0.3056], ["C", "2i", 0.1878, 0.7059, 0.238], ["C", "2i", 0.2308, 0.4587, 0.4404], ["C", "2i", 0.3004, 0.6036, 0.2661], ["C", "2i", 0.359, 0.0306, 0.1084], ["C", "2i", 0.3459, 0.4902, 0.82], ["C", "2i", 0.3534, 0.5651, 0.1482], ["C", "2i", 0.3786, 0.1107, 0.3365], ["C", "2i", 0.468, 0.075, 0.6944], ["C", "2i", 0.4789, 0.4748, 0.1829], ["O", "2i", 0.3164, 0.0875, 0.6493], ["O", "2i", 0.4058, 0.0954, 0.0324], ["O", "2i", 0.434, 0.2221, 0.4]], "relaxed_in": "r²SCAN+rVV10", "starting_structure": "a measured one from the Crystallography Open Database"}, "ground_state": {"method": "r²SCAN+rVV10", "program": "dft", "energy_above_hull_meV_per_atom": 273, "magnetic_order": "none"}, "notes_on_the_results": {"notes": ["Every transition is moved up by 0.85 eV, which makes the least direct gap 3.98 eV, as in HSE06. That is also its band gap.", "The transition across r²SCAN+rVV10's least direct gap, at the zone-boundary point k = (−0.5, 0.5, 0.5), is forbidden or nearly so: its Kane energy 2|p|²/m is under 0.01 eV. The first transition at that point whose mean Kane energy is 1 eV or more lies 1.51 eV higher.", "Some polarisation reaches 1 per μm at 3.98 eV, and at 4.15 eV all of them do, a spread of 0.16 eV. The first polarisation lies at 44° from a and the last at 45° from b, 90° apart.", "Up to 11 eV, the mean ε₂, smoothed by 0.1 eV, has peaks of 2.4 at 4.5 eV, 1.9 at 5.0 eV, 5.7 at 6.1 eV and 4.4 at 6.6 eV.", "The remaining notes are on the crystal's structure and ground state.", "Its volume ends 5% smaller than in the measured structure from which it began. The calculation leaves out thermal and zero-point expansion."]}, "run_times": {"this_property": ["HSE06 single point with band energies (76 atoms, 12 k-points, bands at 6 k-points): 36 s on 32 vCPUs (AMD EPYC).", "r²SCAN+rVV10 single point with independent-particle optics (76 atoms, 36 k-points, 316 bands, k·p interpolation between the k-points): 80 s on 16 vCPUs (AMD EPYC).", "r²SCAN+rVV10 single point with independent-particle optics (76 atoms, 36 k-points, 1 k-point for the optics, 116 empty bands): 39 s on 16 vCPUs (AMD EPYC).", "Together these used 51 vCPU-minutes."]}}